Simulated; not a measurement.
{"formula": "YTe", "space_group": "P-6m2", "property": "optical response and colour of a metal", "method": {"name": "r²SCAN+rVV10", "program": "dft", "known_error": "In our tests on 21 metals, its reflectance near 633 nm missed the measured one by 4 percentage points in the median, but by 19 to 28 in copper, TiN and AuAl₂, and in an earlier test by 38 in VN."}, "notes": ["The spectrum is that of independent particles, without local fields or spin–orbit coupling. The free electrons' damping isn't calculated, but taken as 0.1 eV. The transitions between bands are smeared by 0.1 eV, and their lifetimes, which would smooth peaks and dips, are left out.", "A reflectance is a flat surface's at normal incidence, and the colour is that of its mirror reflection in daylight. They and ε are means over polarisations. The film is free-standing and has that mean ε, and the sunlight is AM1.5G. The sphere is far smaller than the wavelength, and a value for a range is a mean over photon energy.", "These are the figures of the magnetic order that is given, and can change much with that order. The plasma energy and colour can be far off if the moments are false.", "The lowest plasmon is taken as the first energy at which ε₁ rises through zero with an ε₂ under 2, or under 5 if that zero is sharp. The strongest peak of energy loss can lie far higher.", "The remaining notes are on the crystal's structure and ground state.", "r²SCAN+rVV10 can give a metal moments that are too large, or that the real one lacks, and can choose the wrong order."], "caution": "The crystal's structure or ground state is in some doubt; see the notes after the results.", "values": {"unscreened_plasma_energy_of_free_electrons_eV": 2.46, "least_unscreened_plasma_energy_over_polarisations_eV": 2.36, "polarisation_of_plasmon_and_onset": "along c", "lowest_plasmon_eV": 0.73, "interband_onset_eV": 1.15, "width_of_clear_window_above_plasmon_eV": 0.42, "reflectance_percent": {"450 nm": 35, "550 nm": 32, "633 nm": 33, "650 nm": 33}, "permittivity_at_633_nm": {"ε1": 7.8, "ε2": 7.8}, "interband_ε2": {"0.5 eV": 0.0, "0.75 eV": 0.04, "1 eV": 1.3, "1.25 eV": 4.0, "1.5 eV": 7.4, "2 eV": 7.5, "3 eV": 7.5, "5 eV": 13}, "colour_CIELAB": {"L*": 63, "a*": 1, "b*": -3, "C*": 3}, "sunlight_absorbed_by_an_opaque_piece_percent": 67, "daylight_through_a_10_nm_film_percent": 47, "width_of_hyperbolic_range_eV": 0.0, "absorption_of_a_small_sphere_in_water_um2_per_um3": {"400 to 700 nm": 12, "700 to 1350 nm": 3.3}, "mean_interband_ε2_from_800_to_2500_nm": 2.4}, "structure": {"cell": {"a": 4.088, "c": 4.048}, "sites": [["Y", "1a", 0, 0, 0], ["Te", "1d", "1/3", "2/3", 0.5]], "relaxed_in": "r²SCAN+rVV10", "starting_structure": "a calculated one from the Alexandria database"}, "ground_state": {"method": "r²SCAN+rVV10", "program": "dft", "energy_above_hull_meV_per_atom": 9, "magnetic_order": "ferromagnetic"}, "notes_on_the_results": {"notes": ["The free electrons' plasma energy is 2.46 eV (2.4 across c and 2.6 along c). The plasmon is given for light polarised along c, where the crystal conducts best. With the transitions between bands, the lowest plasmon lies at 0.73 eV, where that polarisation's ε₁ rises through zero and ε₂, with the free electrons' part, is 1.7. By axis, the lowest plasmons are: 0.65 eV across c and 0.73 eV along c.", "Up to 8 eV, the mean ε₂ of the transitions between bands has local peaks of 9.3 at 1.7 eV, 9.6 at 2.7 eV and 13 at 5.0 eV. For light polarised along c, the ε₂ of the transitions between bands first reaches 1 at 1.15 eV. It stays under 1 from the plasmon up to 1.15 eV, which is a clear window of 0.42 eV.", "Between 0.5 and 5 eV, a small sphere of it in water absorbs with its most prominent peak at 0.59 eV, where its cross-section for each volume is 18 μm² per μm³ and ε is −3.0 + 2.6i for the polarisation that absorbs most. By 5 eV that cross-section has risen further, to 29. The sphere's plasmon needs ε₁ near −3.5 and a small ε₂.", "From 4.99 eV to 5.34 eV, ε₁ is negative for one polarisation and positive for another, and that is the widest of several such stretches. But to count as hyperbolic it has to be larger in size than ε₂ in both, and no such range is 0.05 eV wide. Within that stretch it comes nearest at 5.20 eV, where ε is 4.2 + 13i across c and −0.70 + 12i along c.", "The remaining notes are on the crystal's structure and ground state.", "The crystal lies 9 meV per atom above another structure of this formula, one built by analogy with a form of ScTe, in space group P6_3/mmc."]}, "run_times": {"this_property": ["r²SCAN+rVV10 single point with independent-particle optics (2 atoms, 16×16×16 k-mesh, 36 bands, k·p interpolation between the k-points, spin-polarised): 78 s on 4 vCPUs (Intel Xeon)."]}}